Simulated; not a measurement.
{"what": "The passage of one Fe atom through graphene with a divacancy whose 4 rim atoms each carry one H.", "series": ["Metals through graphene with a divacancy whose 4 rim atoms each carry one H (the metal changes)", "Fe through openings in graphene (the opening changes)"], "method": "Plane-wave PAW DFT in our DFT code, with a smooth cutoff about 510 eV, Gaussian smearing of 0.05 eV, a dipole correction and a search for lower electronic states at each minimum and top. Structures, and every value that names no other method, are from r²SCAN+rVV10 on a shifted 2×2 k-mesh, at its own lattice constant. The values of HSE06+rVV10, rev-vdW-DF2, RPBE are single points at those structures, and not their own minima or saddles. HSE06's rVV10 has our DFT code's own fitted damping. RPBE has no dispersion. Each value under energies includes the change that r²SCAN+rVV10 gave on a shifted 4×4 k-mesh. The periodic cell is neutral, with one guest, and the sheet free-standing, with no substrate, metal film or field. Energies are static, with no zero-point or thermal terms, and with collinear spin and no spin–orbit coupling.", "search": "The learned potential PET-MAD-S 1.6 proposed the structures: it dropped the atom on up to ten spots of each face (or of one, where they're alike) and put it at 16 random places in the sheet, all within 2.5 Å of the defect's middle, and relaxed 1 way through, of which 1 had its minima relaxed in DFT. The minima and tops given here were then relaxed in r²SCAN+rVV10, with every atom free and the cell fixed, the tops by a climbing elastic band. The atom was also dropped into the widest channel in r²SCAN+rVV10 itself. The path is the lowest over all those hops, which may be joined through copies by symmetry. Hops that looked far lower than the highest weren't climbed. No path was tried on which the atom stays behind in place of one of the sheet's, so a lower route may exist.", "lab_check": "The barriers are unchecked, as we found no measured one for a metal's passage through a known opening. Against related measurements, mostly on supported sheets or bulk crystals, r²SCAN+rVV10 missed two of our marks. Taking a top under the free atom's energy plus 0.3 eV as passable, it gave 4 of 5 reported outcomes (3 of them inferred with DFT's help), but not the only one that was blocked, Au at bilayer silica. For K on graphene it gave a binding 46% (0.46 eV) stronger, and a height just over 7% lower, than those on graphite, against marks of 25% and 7%. It met our marks on 6 bond lengths in graphene's holes (1.2% off on average; 4 are EXAFS fits of N-doped carbon powders) and on adatoms' sites and magnetism (5 of 6 right, but not Co's site).", "known_errors": "The search can miss a lower path or minimum. A second one, with other random starts and twice the effort, moved 5 of 58 random cases' barriers by over 0.1 eV: one down by 0.4 eV (53%), and four up by 8 to 14%. Another learned potential led DFT to a barrier over 0.1 eV lower in 2 of 27 (by 4 to 5%), and to such a deeper minimum in 1 of 28 (by 7% of its binding). Cells about twice as large moved 10 barriers by 0.05 eV on average (1.5% of their mean, but 45% of the smallest), and their binding energies by up to 7%, though the cases that depend most on the k-mesh weren't among them. In 4 cases VASP, on the same structures, differed by up to 0.02 eV in the barrier (at most 8%) and up to 0.13 eV in the binding energy (29% of that one).", "definitions": "A minimum counts if the guest has pulled none of the sheet's atoms from its place and lies within 3.3 Å of the defect's axis, or else only where no other was found. A landing is the lowest such one that an atom dropped from that side relaxed into, which can lie within the sheet, or at which the proposed paths stopped at over 0.5 Å from the middle on that side, if the way from there has the same top. A barrier is the path's top over that landing, so it leaves out the energy to get away again afterwards. The binding energy is the free atom's and the empty sheet's, less that of the deepest minimum that counts, which needn't lie on the path. A height is over the sheet's middle plane, as that lies about the atom. The solid metal is bcc Fe.", "empty_sheet": {"cell": "C70H4", "unstrained_lattice_constant_A": 2.455, "faces_are_alike": true, "widest_straight_channel_radius_to_the_nuclei_A": 1.35, "buckling_A": 1.16, "cell_moment_muB": {"r²SCAN+rVV10": 0.0, "HSE06+rVV10": 0.0, "rev-vdW-DF2": 0.0, "RPBE": 0.0}, "work_function_of_the_upper_face_eV": 4.27, "about": "This is the lowest form that was found from starts near the plain cut. One whose atoms have hopped to other sites could be lower.", "largest_move_as_the_opening_relaxed_A": 1.48}, "free_atom_moment_muB": {"r²SCAN+rVV10": 4.0, "HSE06+rVV10": 4.0, "rev-vdW-DF2": 4.0, "RPBE": 4.0}, "energies": {"barrier_from_above_eV": {"r²SCAN+rVV10": 0.67, "HSE06+rVV10": 0.72, "rev-vdW-DF2": 0.57, "RPBE": 0.48}, "binding_energy_eV": {"r²SCAN+rVV10": 1.49, "HSE06+rVV10": 0.54, "rev-vdW-DF2": 1.77, "RPBE": 0.88}, "top_over_the_free_atom_eV": {"r²SCAN+rVV10": -0.76, "HSE06+rVV10": 0.18, "rev-vdW-DF2": -1.0, "RPBE": -0.26}, "top_over_the_deepest_minimum_eV": {"r²SCAN+rVV10": 0.73, "HSE06+rVV10": 0.72, "rev-vdW-DF2": 0.76, "RPBE": 0.62}, "deepest_minimum_over_the_solid_metal_eV": {"r²SCAN+rVV10": 3.39}, "top_over_the_solid_metal_eV": {"r²SCAN+rVV10": 4.13}, "deepest_minimum_over_an_adatom_on_the_perfect_sheet_eV": {"r²SCAN+rVV10": -0.83, "HSE06+rVV10": -0.4, "rev-vdW-DF2": -1.22, "RPBE": -0.91}, "top_over_an_adatom_on_the_perfect_sheet_eV": {"r²SCAN+rVV10": -0.1, "HSE06+rVV10": 0.32, "rev-vdW-DF2": -0.46, "RPBE": -0.29}}, "agreement": {"barrier_from_above": "The 4 functionals span 0.24 eV (36% of r²SCAN+rVV10's value), and agree on the sign.", "binding_energy": "The 4 functionals span 1.23 eV (83% of r²SCAN+rVV10's value), and agree on the sign.", "top_over_the_free_atom": "The 4 functionals span 1.18 eV (155% of r²SCAN+rVV10's value), and differ in sign."}, "rates": {"about": "log₁₀ of the passages a second of an atom at the upper landing, by Arrhenius's law with an assumed, and not calculated, attempt frequency of 10¹³ per second. It leaves out getting away on the far side, and the atom's leaving by easier ways.", "at_100_C": {"r²SCAN+rVV10": 4.0, "HSE06+rVV10": 3.3, "rev-vdW-DF2": 5.3, "RPBE": 6.5, "spread_in_decades": 3.2}, "at_400_C": {"r²SCAN+rVV10": 8.0, "HSE06+rVV10": 7.6, "rev-vdW-DF2": 8.7, "RPBE": 9.4, "spread_in_decades": 1.8}}, "landing_from_above": {"height_A": 0.19, "nearest_neighbours_A": {"H": [1.74, 1.79], "C": [1.95, 1.96, 2.04, 2.07]}, "guest_hirshfeld_moment_muB": 1.99, "guest_bader_charge_e": 0.85, "largest_move_of_a_sheet_atom_A": 2.11, "cell_moment_muB": {"r²SCAN+rVV10": 2.0, "HSE06+rVV10": 2.0, "rev-vdW-DF2": 2.0, "RPBE": 2.0}, "work_function_of_the_upper_face_eV": 4.25}, "deepest_minimum": {"height_A": -0.16, "nearest_neighbours_A": {"H": [1.79, 1.79, 1.8, 1.8], "C": [1.98, 1.98, 1.98, 1.99]}, "guest_hirshfeld_moment_muB": 1.78, "guest_bader_charge_e": 0.9, "largest_move_of_a_sheet_atom_A": 0.53, "cell_moment_muB": {"r²SCAN+rVV10": 2.0, "HSE06+rVV10": 2.0, "rev-vdW-DF2": 2.0, "RPBE": 2.0}, "work_function_of_the_upper_face_eV": 4.05}, "top_of_the_path": {"height_A": -0.87, "nearest_neighbours_A": {"H": [1.72, 1.74], "C": [1.93, 2.17, 2.17, 2.27, 2.27]}, "guest_hirshfeld_moment_muB": 2.21, "guest_bader_charge_e": 0.78, "largest_move_of_a_sheet_atom_A": 0.75, "cell_moment_muB": {"r²SCAN+rVV10": 2.0, "HSE06+rVV10": 2.0, "rev-vdW-DF2": 2.0, "RPBE": 2.0}, "work_function_of_the_upper_face_eV": 4.03, "energy_of_bending_the_sheet_alone_eV": 1.55}, "path": {"about": "From above to below, in r²SCAN+rVV10, without the finer mesh. Energies count from the landing from above, and the images' include the smearing's entropy.", "steps": [{"minimum_eV": 0.0, "height_A": 0.19, "nearest_neighbours_A": {"H": [1.74, 1.79], "C": [1.95, 1.96, 2.04, 2.07]}}, {"hop": "climbed", "top_eV": 0.68, "images_height_A": [0.19, 0.89, -0.16, -0.87, -0.19], "images_eV": [0.0, 0.67, -0.08, 0.68, 0.0], "images_cell_moment_muB": [2.0, 2.0, 2.0, 2.0, 2.0], "its_dips_relaxed": [{"minimum_eV": -0.08, "height_A": -0.16, "nearest_neighbours_A": {"H": [1.79, 1.79, 1.8, 1.8], "C": [1.98, 1.98, 1.98, 1.98]}}]}, {"minimum_eV": 0.0, "height_A": -0.19, "nearest_neighbours_A": {"H": [1.74, 1.79], "C": [1.95, 1.96, 2.04, 2.07]}}], "crosses_this_far_from_the_axis_A": 0.1, "higher_paths_tops_eV": [1.24]}, "structures": {"about": "Cartesian positions in Å, from r²SCAN+rVV10, of the guest and of 24 of the sheet's atoms about its way.", "cell": [[14.728, 0.0, 0.0], [-7.364, 12.755, 0.0], [0.0, 0.0, 14.0]], "empty": ["C -1.83 2.49 0.25", "C -0.61 1.87 0.58", "C -1.84 3.91 0.16", "C 0.61 -1.87 -0.58", "C 1.83 -2.49 -0.25", "C 1.92 0.40 0.58", "C 3.07 -0.34 0.25", "C 0.61 2.52 0.52", "C 1.87 1.79 0.52", "C -0.61 4.62 0.20", "C 0.62 3.92 0.30", "C 3.05 -1.76 0.00", "C 4.30 0.36 0.16", "C 3.08 2.50 0.30", "C -3.08 -2.50 -0.30", "C -3.07 0.34 -0.25", "C -1.92 -0.40 -0.58", "C -3.05 1.76 0.00", "C -1.87 -1.79 -0.52", "C -0.61 -2.52 -0.52", "H -1.04 0.14 -0.86", "H -0.64 0.83 0.86", "H 1.04 -0.14 0.86", "H 0.64 -0.83 -0.86"], "landing_from_above": ["Fe -0.11 -0.12 -0.04", "C -1.81 2.44 0.12", "C -0.55 1.76 0.33", "C -1.82 3.87 0.15", "C 0.59 -1.93 -0.75", "C 1.84 -2.52 -0.43", "C 1.83 0.47 -0.14", "C 3.04 -0.33 -0.12", "C 0.66 2.53 0.35", "C 1.88 1.85 0.27", "C -0.61 4.61 0.25", "C 0.63 3.93 0.34", "C 3.05 -1.75 -0.27", "C 4.27 0.35 0.10", "C 3.10 2.52 0.37", "C -3.10 -2.52 -0.21", "C -3.10 0.33 -0.27", "C -1.94 -0.42 -0.63", "C -3.04 1.75 -0.06", "C -1.90 -1.84 -0.54", "C -0.65 -2.57 -0.54", "H -1.28 0.09 -1.39", "H -0.60 0.99 1.22", "H 1.32 0.48 -1.13", "H 0.59 -1.13 -1.50"], "deepest_minimum": ["Fe 0.05 0.09 -0.11", "C -1.82 2.48 0.25", "C -0.59 1.84 0.55", "C -1.83 3.90 0.19", "C 0.56 -1.79 -0.48", "C 1.81 -2.46 -0.19", "C 1.89 0.41 0.55", "C 3.06 -0.34 0.25", "C 0.65 2.56 0.58", "C 1.89 1.84 0.58", "C -0.61 4.63 0.25", "C 0.63 3.94 0.37", "C 3.03 -1.75 0.03", "C 4.30 0.36 0.19", "C 3.09 2.52 0.37", "C -3.09 -2.52 -0.39", "C -3.04 0.34 -0.19", "C -1.83 -0.41 -0.49", "C -3.03 1.75 0.03", "C -1.88 -1.85 -0.56", "C -0.66 -2.56 -0.56", "H -1.24 0.08 -1.34", "H -0.70 0.96 1.27", "H 1.19 -0.12 1.27", "H 0.69 -1.03 -1.34"], "top_of_the_path": ["Fe 0.15 0.76 -0.51", "C -1.86 2.52 0.36", "C -0.66 1.88 0.83", "C -1.85 3.92 0.19", "C 0.60 -1.91 -0.31", "C 1.84 -2.51 -0.13", "C 1.91 0.39 0.71", "C 3.08 -0.36 0.32", "C 0.61 2.55 0.63", "C 1.85 1.80 0.57", "C -0.62 4.63 0.21", "C 0.61 3.93 0.30", "C 3.05 -1.77 0.10", "C 4.29 0.35 0.16", "C 3.07 2.49 0.23", "C -3.06 -2.48 -0.28", "C -3.03 0.36 -0.16", "C -1.83 -0.35 -0.50", "C -3.05 1.78 0.07", "C -1.83 -1.77 -0.44", "C -0.62 -2.54 -0.44", "H -1.21 0.10 -1.38", "H -0.77 1.07 1.56", "H 1.23 -0.11 1.40", "H 0.58 -0.86 -0.12"]}, "run_times": ["relaxation with r²SCAN+rVV10 in our DFT code (2 atoms): 4 s on 8 vCPUs (AMD EPYC).", "starting structures, relaxed by the learned potential PET-MAD-S 1.6 (74 atoms): 76 s on 4 vCPUs (AMD EPYC).", "r²SCAN+rVV10 relaxations in our DFT code, with searches for lower electronic states, 20 runs (74 to 75 atoms): 94 to 807 s each on 16 vCPUs (AMD EPYC).", "a search for resting places and paths, by the learned potential PET-MAD-S 1.6 (75 atoms): 421 s on 8 vCPUs (AMD EPYC).", "r²SCAN+rVV10 climbing elastic band in our DFT code, with a search for lower electronic states at its top, 3 runs (75 atoms): 613 to 1,638 s each on 16 vCPUs (AMD EPYC).", "single points in our DFT code, with searches for lower electronic states, by r²SCAN+rVV10, rev-vdW-DF2, RPBE, 5 runs (1 to 75 atoms): 244 to 661 s each on 16 vCPUs (AMD EPYC).", "HSE06+rVV10 single point in our DFT code, started from r²SCAN+rVV10's, with searches for lower electronic states, 5 runs (1 to 75 atoms): 27 to 33 s each on one H200.", "single points in our DFT code, with searches for lower electronic states, by r²SCAN+rVV10 (74 atoms): 132 s on 16 vCPUs (AMD EPYC).", "r²SCAN+rVV10 relaxation of the solid metal in our DFT code (1 atoms): 9 s on 8 vCPUs (AMD EPYC)."]}